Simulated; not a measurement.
{"formula": "MnAlGe", "space_group": "P4/nmm", "property": "dilute substitutional solute", "of": {"solute": "V"}, "method": {"name": "r²SCAN supercell, relaxed in a fixed cell and corrected for its strain", "program": "dft", "known_error": "In pure non-magnetic metals, plain r²SCAN missed 22 measured heats of solution by 0.13 eV on average and up to 0.5, 32 changes of volume by 0.6 Å³ and up to 3.8, with transition metals' the worst, and 18 bindings with a vacancy by 0.07 eV and up to 0.2, and all three heats at saturation were 0.3 to 0.7 eV too high; no compound was checked; no magnet was checked in this functional."}, "notes": ["One atom of V took the place of one of Mn or Al or Ge in a ferromagnetic supercell of 48 atoms that repeats every 9.8 Å, and the atoms were relaxed in the fixed cell. Each of three unlike sites was calculated.", "The remaining notes are on the crystal's structure and ground state.", "r²SCAN can give a metal moments that are too large, or that the real one lacks, and can choose the wrong order."], "values": {"replaces": "Mn", "heat_of_solution_from_its_element_eV": -0.68, "chemical_potential_of_the_replaced_atom_for_that_heat_from_its_element_eV": -0.49, "heat_of_solution_at_saturation_eV": 0.06, "change_of_volume_Å3_per_solute_atom": 4.0, "solute_moment_μB": 0.9}, "structure": {"origin_choice": 2, "cell": {"a": 3.859, "c": 5.981}, "sites": [["Mn", "2a", 0.75, 0.25, 0], ["Al", "2c", 0.25, 0.25, 0.2997], ["Ge", "2c", 0.25, 0.25, 0.7182]], "relaxed_in": "r²SCAN", "starting_structure": "a measured one from the Crystallography Open Database"}, "ground_state": {"method": "r²SCAN", "program": "dft", "energy_above_hull_meV_per_atom": 20, "magnetic_order": "ferromagnetic"}, "notes_on_the_results": {"notes": ["Its heat of solution on Mn is −0.68 eV, counted from bcc V (space group Im-3m), so dissolving it gives off heat. That is for the growth of the host that favours the solute most, with a chemical potential, counted from the element at 0 K, of −0.49 eV for Mn, in equilibrium with solid MnAl from the Materials Project and solid Mn₃Al₅ from Alexandria. The heat would be −0.23 eV on Al and 1.03 eV on Ge, in the growth that favours each. So those differences needn't be site preferences. The V prefers the site of Mn to that of Al by 0.63 eV where the host is grown poorest in Mn or Ge, and the site of Mn to that of Al by 0.27 eV where it is poorest in Al. At saturation the heat on Mn is 0.06 eV, with chemical potentials, counted from the elements at 0 K, of −0.67 eV for V and −0.43 eV for Mn, in equilibrium with elemental Ge, solid MnAl from the Materials Project, solid VAl₃ from the Materials Project and solid V₅Ge₃ from the Materials Project. The higher the heat at saturation, the less dissolves.", "With the V on Mn, relaxing moves the nearest atoms: 4 Ge by 0.03 Å inwards; 4 Al by 0.01 Å outwards; 4 Mn by 0.07 Å outwards. The V stays on the site, and as nearest neighbours has 4 Ge at 2.53 Å, 4 Al at 2.64 Å and 4 Mn at 2.80 Å. By the cell's stress and the host's bulk modulus, each atom of V would swell the crystal by 4.0 Å³, or 27% of a mean atom's volume. The V has a moment of 0.91 μB, along the host's. It changes the crystal's net moment by −1.60 μB.", "On Al the V would change the volume by −0.9 Å³, has a moment of 1.99 μB against the host's, and has 4 Mn at 2.57 Å and 5 Ge at 2.63 to 2.72 Å. On Ge it would change the volume by +0.4 Å³, has a moment of 1.89 μB against the host's, and has 4 Mn at 2.41 Å and 5 Al at 2.72 Å.", "No site between the atoms was calculated. Each cell was relaxed again after the V had been pushed 0.3 Å off its place, so that no symmetry could hold it. That gained no more than 0.02 eV. A lower form may still have been missed. Zero-point motion and the entropy of vibrations are left out."]}, "run_times": {"this_property": ["Choice of a supercell: 4 s on 16 vCPUs (AMD EPYC).", "r²SCAN single point (6 atoms, 1,536 k-points, spin-polarised): 21 s on 4 vCPUs (Intel Xeon 6975P-C).", "r²SCAN single point, 2 runs (6 atoms, 1,536 k-points, spin-polarised): 19 to 20 s each on 4 vCPUs (AMD EPYC).", "r²SCAN single point, 9 runs (48 atoms, spin-polarised): from 20 s (3×3×3 k-mesh) to 2.0 min (192 k-points) on 16 vCPUs (AMD EPYC), summing to 9.3 min.", "r²SCAN relaxation in a fixed cell, 9 runs (48 atoms, 3×3×3 k-mesh, spin-polarised): from 35 s (3 steps) to 2.2 min (5 steps) on 16 vCPUs (AMD EPYC), summing to 11 min.", "Together these used 5.5 vCPU-hours.", "Its runs, timed or not, include those on the perfect crystal, but not any shared ones behind its elements' energies and its competing phases."]}}